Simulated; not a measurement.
{"formula": "Ca3Mg2Cu2Sb4", "space_group": "P-3m1", "property": "Mössbauer parameters", "of": {"nucleus": "121Sb"}, "method": {"name": "r²SCAN+rVV10", "program": "dft", "known_error": "In our tests its isomer shifts missed 16 measured ones by 0.5 mm/s on average, and its quadrupole couplings missed 83 measured ones of various elements, three of them Sb's, by 10% in the median."}, "notes": ["The parameters are for atoms at rest. Velocities are for the γ ray of 37.13 keV. The coupling is eQVzz, for the ground level's tabulated quadrupole moment Q of −543 mb (Stone, IAEA, INDC(NDS)-0833, 2021). A site's number counts its element's sites in the structure's order.", "The isomer shift is against InSb, from the density at the nucleus by a straight line that is fitted to the measured shifts of 16 sites. In our tests that line put InSb itself at +0.47 mm/s, and not at zero. How well it ranks similar crystals hasn't been tested.", "Spin–orbit coupling is left out, which can move the gradients at and beside Sb. In our tests it moved some heavy elements' by next to nothing, and Bi's in Bi₂Se₃ by over half.", "The remaining notes are on the crystal's structure and ground state.", "With spin–orbit coupling a gap in r²SCAN+rVV10 is usually too narrow, so it needn't be nearer the real one than the gap without."], "caution": "The crystal's structure or ground state is in some doubt; see the notes after the results.", "structure": {"cell": {"a": 4.508, "c": 15.697}, "sites": [["Ca", "1a", 0, 0, 0], ["Ca", "2c", 0, 0, 0.2564], ["Mg", "2d", "1/3", "2/3", 0.4381], ["Cu", "2d", "1/3", "2/3", 0.8702], ["Sb", "2d", "1/3", "2/3", 0.1278], ["Sb", "2d", "1/3", "2/3", 0.6244]], "relaxed_in": "r²SCAN+rVV10", "starting_structure": "a calculated one from the Alexandria database"}, "values": {"sites": {"Sb1": {"isomer_shift_mm_per_s": 2.13, "quadrupole_coupling_mm_per_s": 4.35, "Vzz_1e21_V_per_m2": -9.93, "asymmetry": 0, "Vzz_axis": "along c"}, "Sb2": {"isomer_shift_mm_per_s": 1.58, "quadrupole_coupling_mm_per_s": -3.21, "Vzz_1e21_V_per_m2": 7.33, "asymmetry": 0, "Vzz_axis": "along c (towards a neighbouring Mg)"}}, "mean_isomer_shift_mm_per_s": 1.86}, "ground_state": {"method": "r²SCAN+rVV10", "program": "dft", "energy_above_hull_meV_per_atom": 13, "magnetic_order": "none"}, "notes_on_the_results": {"notes": ["By Löwdin's projections, Sb1's valence shell holds 1.58 s and 4.29 p electrons, of which the p orbital along the axis of Vzz holds 1.52 electrons, and the two across it 1.39 each on average; Sb2's valence shell holds 1.69 s and 4.76 p electrons, of which the p orbital along the axis of Vzz holds 1.56 electrons, and the two across it 1.60 each on average. These counts move charge from anions to cations, so they compare only between sites with like neighbours, and to about 0.03 electron. In our tests an imbalance of under 0.2 electron followed the gradient poorly. In a few test crystals an s electron was worth about −19 mm/s of shift, and a p electron +1.", "The remaining notes are on the crystal's structure and ground state.", "In r²SCAN+rVV10, a gap as narrow as this crystal's is often half the real one, or less."]}, "run_times": {"this_property": ["r²SCAN+rVV10 single point with electric field gradients (11 atoms, 192 k-points): 23 s on 4 vCPUs (AMD EPYC).", "r²SCAN+rVV10 single point (11 atoms, 192 k-points): 24 s on 4 vCPUs (AMD EPYC).", "Together these used 3.1 vCPU-minutes."]}}